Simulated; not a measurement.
{"title": "On Rh(111) with an adatom, one Rh atom takes 2 Cl and then 3 CO", "sort": "ligands on a metal's adatom", "process": "A model of a step in thermal atomic layer etching. Materials and reagents are varied systematically, so this pair needn't be a known or workable etch.", "surface": "Rh(111) with an adatom. The reacting atom is the added Rh. It starts with 3 Rh as neighbours.", "notation": "Each energy is that of its equation's right side less the left, so it's negative where energy is released. What isn't in square brackets is a gas.", "series": [{"series": "On metals with an adatom, a metal atom takes 2 Cl and then 3 CO", "what_changes": "the surface", "here": "Rh(111) with an adatom"}, {"series": "On Rh(111) with an adatom, one Rh atom takes 2 Cl and then one CO after another", "what_changes": "their number", "here": 3}], "method": {"slab": "The slab was cut from the crystal at r²SCAN+rVV10's lattice, with 3 atomic layers, of which the lowest is held at the bulk's places. One further atom sits where the crystal would go on. For this record DFT relaxed all but the 25 held atoms of the slab's 76 (Rh₇₆), in a periodic cell of 13.39 by 13.39 Å at 60° (1.55 nm²) that is 25 Å high.", "dft": "Plane-wave PAW DFT in our DFT code, with a cutoff of 570 eV (around which the plane waves fade out), a 3×3 mesh of k-points centred on Γ, Gaussian smearing of 0.1 eV and a dipole correction. Each gas is one molecule in a box, at the same cutoff. Structures were converged on r²SCAN+rVV10's own forces, to 0.03 eV/Å unless a doubt says otherwise, by our optimiser, in which a learned potential only chooses the next point. Each energy is then a single point with a search for lower electronic states, magnetic ones included. The values in rev-vdW-DF2 and RPBE are such single points on r²SCAN+rVV10's structures, and not those methods' own minima or saddles. RPBE has no dispersion term, so can put a state that dispersion binds, as it does a large adsorbed molecule, far too high.", "search": "Each changed surface was searched with the potential PET-MAD-S 1.6, learned from r²SCAN without spin, with D3(BJ) added, in 144 relaxations from random starts, short hot dynamics and ligands placed anew. The lowest forms were then annealed and ranked again by a second learned potential, for further starts. Only forms in which every ligand is whole and bonded to the reacting atom, and no other metal atom has moved by over 1.6 Å, were counted. Each ligand also had to be no more than 0.3 Å further from the adatom than from the terrace. Molecules' shapes and spins were searched with the learned potential OrbMol-v2. DFT relaxed the lowest one or few of each, and its own lowest is given. A lower form may exist.", "crystal": "The bulk crystal is Rh in the space group Fm-3m, relaxed in r²SCAN+rVV10, with a 21×21×21 mesh of k-points."}, "known_errors": ["This sort of step hasn't been checked against measurements on surfaces.", "A search with twice the effort and another seed led DFT to a form of one of the changed surfaces over 0.1 eV lower in 11 of 46 repeated cases (by up to 1.33 eV). Those repeats were made without any deeper search. On halides, slabs with 1.5 to 2.1 times the atoms changed 12 cases' energies by 0.076 eV on average (2.1% of their mean size), and by at most 0.22. VASP, on the same structures and where it found the same total moments, changed 26 cases' energies by 0.035 eV on average (1.3% of their mean size), and by at most 0.18. A finer k-mesh changed 24 cases' energies by 0.007 eV on average (0.2% of their mean size), and by at most 0.08.", "Molecules and crystals passed our check of the changes between like cases, against measured or tabulated enthalpies, which include the vibrations that these energies lack. r²SCAN+rVV10's mean errors, with their shares of the enthalpies' mean size, were 0.17 eV (5%) for 19 sublimations of halides, 0.10 eV (9%) for 13 gaseous dimers and adducts, 0.31 eV (33%) for 9 gas reactions that each exchange two to four F for Cl (half of it from InF₃ alone) and 0.33 eV (35%) for 4 reactions that form gaseous acetylacetonates. In the first two groups its values mostly lie above the enthalpies. On r²SCAN+rVV10's structures the four shares were 4, 8, 50 and 52% in HSE06-D3(BJ); 11, 10, 39 and 46% in rev-vdW-DF2; 43, 42, 41 and 53% in RPBE; 4, 5, 35 and 24% in ωB97M-V.", "No carbonyl was checked against measurements, and these methods may all bind CO far too strongly. The hybrids bind two CO to gaseous CoCl₂, NiCl₂ and CuCl 24 to 59% more weakly than r²SCAN+rVV10 does.", "Energies are electronic ones, extrapolated to no smearing, with no zero-point, thermal or entropy terms and no spin–orbit coupling. They hold for this slab and coverage, and the slab's size wasn't varied for this case.", "These are differences between minima. No barrier was calculated, nor any decomposition of the ligands, and each gas is the one written molecule, though some would condense or form larger ones."], "doubts": ["Some of these results are doubtful; see the notes after them."], "values": [{"quantity": "energy of the whole removal from this site", "definition": "[the starting surface] + 2 HCl + 3 CO → [the surface without its Rh atom] + RhCl₂(CO)₃ + H₂", "eV": {"r²SCAN+rVV10": -2.78, "rev-vdW-DF2": -2.63, "RPBE": -2.17}, "agreement": "The 2 methods with dispersion agree on the sign, and span 0.15 eV, or 5% of r²SCAN+rVV10's value. RPBE, without dispersion, has the same sign as r²SCAN+rVV10."}, {"quantity": "energy of the whole removal from the bulk crystal", "definition": "[one Rh atom's share of the bulk crystal] + 2 HCl + 3 CO → RhCl₂(CO)₃ + H₂", "eV": {"r²SCAN+rVV10": -1.19, "rev-vdW-DF2": -1.01, "RPBE": -0.87}, "agreement": "The 2 methods with dispersion agree on the sign, and span 0.18 eV, or 15% of r²SCAN+rVV10's value. RPBE, without dispersion, has the same sign as r²SCAN+rVV10."}], "notes": ["DFT gave no minimum for the Rh atom with 2 Cl and 3 CO on it. As it relaxed the proposed forms, a ligand was no longer bonded to the reacting atom. So the values that need it aren't given.", "In rev-vdW-DF2 the atoms' moments differ much from r²SCAN+rVV10's in the starting surface and the surface with 2 Cl and 2 CO on its Rh atom.", "In RPBE the atoms' moments differ much from r²SCAN+rVV10's in the starting surface and the surface with 2 Cl and 2 CO on its Rh atom."], "states": {"about": "All of these are r²SCAN+rVV10's, unless a key names another method. An atom's number is its place in the cell, and a bonded neighbour is any atom within about 1.3 times the sum of the covalent radii. Atoms' moments are Hirshfeld's. Where a molecule has no bound empty level, its LUMO is a state of its box. A d band's centre is taken from 10 eV below the Fermi level to 5 eV above. The dipole is the whole cell's, and is positive where its positive end is on top. Numbers differ from state to state. Positions are those of the reacting atom, its ligands and their bonded neighbours, or of the atoms around a vacancy, with the vacuum along +z.", "each": [{"state": "the starting surface", "formula": "Rh₇₆", "bonded_neighbours_Å": {"Rh76": "Rh63 2.48, Rh64 2.48, Rh68 2.48"}, "bonds_that_tie_it_to_the_surface_Å": {"Rh76": [2.48, 2.48, 2.48]}, "bader_charges_e": {"Rh76": 0.04}, "moments_muB": {"cell": 1.03, "Rh76": 1.15}, "work_function_eV": 4.85, "d_band_centres_from_the_fermi_level_eV": {"Rh76": -1.54}, "cell's_moment_by_method_muB": {"r²SCAN+rVV10": 1.0, "rev-vdW-DF2": 0.0, "RPBE": 0.5}, "dipole_e_Å": 0.24, "positions_Å": "Rh63 8.00 4.62 10.31; Rh64 10.75 4.62 10.31; Rh68 9.38 7.00 10.31; Rh76 9.37 5.41 12.22"}, {"state": "the surface with 2 Cl and 2 CO on its Rh atom", "formula": "Rh₇₆C₂O₂Cl₂", "other_starts_relaxed_by_dft_lie_higher_by_eV": [0.0, 0.21], "bonded_neighbours_Å": {"Rh76": "C77 2.00, C79 2.00, Rh68 2.48, Rh63 2.73, Rh64 2.74, Cl81 2.65, Cl82 2.65"}, "bonds_that_tie_it_to_the_surface_Å": {"Rh76": [2.48, 2.73, 2.74]}, "ligands'_bonds_to_metal_atoms_Å": ["CO: C77–Rh64 1.95, C77–Rh76 2.00", "CO: C79–Rh63 1.95, C79–Rh76 2.00", "Cl: Cl81–Rh67 2.46, Cl81–Rh72 2.53, Cl81–Rh76 2.65", "Cl: Cl82–Rh69 2.47, Cl82–Rh73 2.53, Cl82–Rh76 2.65"], "rise_from_its_starting_place_Å": 0.18, "bader_charges_e": {"Rh76": 0.44, "C77": 0.9, "C79": 0.9, "Cl81": -0.47, "Cl82": -0.47, "sum over the ligands": -1.44}, "moments_muB": {"cell": 2.13, "Rh76": -0.03, "C77": 0.0, "C79": 0.0, "Cl81": -0.01, "Cl82": -0.01}, "work_function_eV": 5.4, "d_band_centres_from_the_fermi_level_eV": {"Rh76": -1.88}, "dipole_e_Å": -0.23}, {"state": "CO", "formula": "CO", "bader_charges_e": {"C1": 1.21}}, {"state": "the surface without its Rh atom", "formula": "Rh₇₅", "work_function_eV": 5.12, "dipole_e_Å": 0.0}, {"state": "RhCl₂(CO)₃", "formula": "RhC₃O₃Cl₂", "bonded_neighbours_Å": {"Rh1": "C6 1.94, C8 1.94, C4 1.94, Cl2 2.35, Cl3 2.35"}, "bader_charges_e": {"Rh1": 0.9, "Cl2": -0.48, "Cl3": -0.48, "C4": 1.15, "C6": 1.17, "C8": 1.17}, "moments_muB": {"molecule": 1.0, "Rh1": 0.6, "C4": 0.11}, "homo_lumo_gap_eV": {"r²SCAN+rVV10": 1.18}, "positions_Å": "Rh1 8.26 8.39 9.00; Cl2 9.42 6.44 9.61; Cl3 6.42 9.70 8.38; C4 9.68 9.72 9.04; O5 10.49 10.50 9.05; C6 8.49 7.90 7.14; O7 8.64 7.62 6.06; C8 7.74 8.60 10.86; O9 7.44 8.74 11.94"}, {"state": "HCl", "formula": "HCl", "bonded_neighbours_Å": {"H1": "Cl2 1.28"}, "bader_charges_e": {"H1": 0.29, "Cl2": -0.29}}, {"state": "H₂", "formula": "H₂", "bonded_neighbours_Å": {"H1": "H2 0.74"}, "bader_charges_e": {"H1": 0.0, "H2": 0.0}}]}, "notes_on_the_results": {"doubts": ["r²SCAN makes this metal's bare face weakly magnetic, where RPBE doesn't, so its energies can include a change of that magnetism.", "The program warned of the electronic state or energy of the surface with 2 Cl and 2 CO on its Rh atom (unconfirmed state)."]}, "run_times": ["r²SCAN+rVV10 relaxation in our DFT code, with the learned potential PET-MAD choosing the steps, 5 runs (76 to 84 atoms): 4,415 to 10,458 s each on 32 vCPUs (AMD EPYC, Intel Xeon).", "r²SCAN+rVV10 single point in our DFT code, with a search for lower electronic states, 5 runs (76 to 84 atoms): 2,558 to 4,898 s each on 32 vCPUs (AMD EPYC, Intel Xeon).", "rev-vdW-DF2 single point in our DFT code, with a search for lower electronic states, 2 runs (76 to 82 atoms): 499 to 928 s each on 32 vCPUs (Intel Xeon).", "RPBE single point in our DFT code, with a search for lower electronic states, 2 runs (76 to 82 atoms): 524 to 619 s each on 32 vCPUs (AMD EPYC, Intel Xeon).", "search for low forms with the learned potential PET-MAD and D3(BJ), 6 runs (75 to 84 atoms): 964 to 1,383 s each on 16 vCPUs (AMD EPYC, Intel Xeon).", "anneals by molecular dynamics, and relaxations with a learned potential, and not DFT, 3 runs (75 to 84 atoms): 72 to 161 s each on one shared H100.", "search for a molecule's low forms with the learned potential OrbMol-v2, 4 runs (2 to 9 atoms): 7 to 46 s each on 8 vCPUs (AMD EPYC).", "r²SCAN+rVV10 relaxation of a molecule in our DFT code, with the learned potential OrbMol-v2 choosing the steps, 4 runs (2 to 9 atoms): 10 to 181 s each on 16 vCPUs (AMD EPYC).", "r²SCAN+rVV10 single point of a molecule in our DFT code, with a search for lower electronic states, 3 runs (2 atoms): 36 to 37 s each on 8 vCPUs (AMD EPYC).", "rev-vdW-DF2 single point of a molecule in our DFT code, with a search for lower electronic states, 3 runs (2 atoms): 16 to 21 s each on 8 vCPUs (AMD EPYC).", "RPBE single point of a molecule in our DFT code, with a search for lower electronic states, 3 runs (2 atoms): 8 to 11 s each on 8 vCPUs (AMD EPYC).", "r²SCAN+rVV10 relaxation in our DFT code, with the learned potential PET-MAD choosing the steps (75 atoms): 273 s on 16 vCPUs (AMD EPYC).", "r²SCAN+rVV10 single point in our DFT code, with a search for lower electronic states (75 atoms): 2,600 s on 16 vCPUs (AMD EPYC).", "rev-vdW-DF2 single point in our DFT code, with a search for lower electronic states (75 atoms): 638 s on 16 vCPUs (AMD EPYC).", "RPBE single point in our DFT code, with a search for lower electronic states (75 atoms): 964 s on 16 vCPUs (Intel Xeon).", "r²SCAN+rVV10 single point of a molecule in our DFT code, with a search for lower electronic states (9 atoms): 87 s on 16 vCPUs (AMD EPYC).", "rev-vdW-DF2 single point of a molecule in our DFT code, with a search for lower electronic states (9 atoms): 46 s on 16 vCPUs (AMD EPYC).", "RPBE single point of a molecule in our DFT code, with a search for lower electronic states (9 atoms): 36 s on 16 vCPUs (AMD EPYC).", "r²SCAN+rVV10 single point of the bulk crystal in our DFT code, with a search for lower electronic states (1 atoms): 11 s on 16 vCPUs (Intel Xeon).", "rev-vdW-DF2 single point of the bulk crystal in our DFT code, with a search for lower electronic states (1 atoms): 6 s on 16 vCPUs (AMD EPYC).", "RPBE single point of the bulk crystal in our DFT code, with a search for lower electronic states (1 atoms): 6 s on 16 vCPUs (AMD EPYC)."]}